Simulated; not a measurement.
{"formula": "LaNi3PdB", "space_group": "P6/mmm", "property": "Bader charges", "method": {"name": "r²SCAN, with Bader's analysis of the density", "program": "our DFT code", "known_error": "In our tests on over 100 crystals, our DFT code's and VASP's mean charges of an element differed by 0.01 e in the median, and by about 0.3 e at most, in perchlorates, where our DFT code's match a calculation with all the electrons."}, "notes": ["Sites are numbered by element in the order of the structure's list, and are given only where an element's atoms differ by 0.05 e or more.", "A Bader charge is not an oxidation state: in a salt it's usually smaller, and in an alloy it also counts how the atoms share the space.", "Our own script averages the atoms' charges, and gives any maximum of the density on a bond between two like atoms of a non-metal or metalloid to those atoms.", "Electrons between the atoms, as in an electride, count as an atom's unless the density has a maximum there."], "structure": {"cell": {"a": 5.164, "c": 7.155}, "sites": [["La", "1a", 0, 0, 0], ["La", "1b", 0, 0, 0.5], ["Ni", "6i", 0.5, 0, 0.3077], ["Pd", "2c", "1/3", "2/3", 0], ["B", "2d", "1/3", "2/3", 0.5]], "relaxed_in": "r²SCAN", "starting_structure": "a calculated one from the Open Quantum Materials Database"}, "values": {"mean_charges_e": {"La": 1.47, "Ni": -0.18, "Pd": -0.59, "B": -0.34}, "charges_of_unlike_sites_e": {"La1": 1.51, "La2": 1.42}, "mean_basin_volumes_Å3": {"La": 19.3, "Ni": 12.6, "Pd": 17.8, "B": 7.8}}, "ground_state": {"method": "r²SCAN", "program": "our DFT code", "energy_above_hull_meV_per_atom": 1, "magnetic_order": "none"}, "run_times": {"this_property": ["Our DFT code, r²SCAN single point with Bader charges (12 atoms, 700 k-points): 40 s on 4 vCPUs (AMD EPYC)."]}}